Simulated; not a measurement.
{"subject": "Diffusion of S in place of Al, with one Al vacancy, along the coincidence interface of RuAl(110) with O-terminated α-quartz SiO2(0001)", "series": ["Vacancies, alone or with a guest, diffusing along the coincidence interface of RuAl(110) with O-terminated α-quartz SiO2(0001), in which the moving element changes", "Diffusion of S in place of Al, with one Al vacancy, along interfaces of RuAl (CsCl type), in which the liner or cap changes"], "method": "Plane-wave PAW r²SCAN, at a cutoff of 540 eV, with no spin–orbit coupling, zero-point energy, tunnelling or entropy. The periodic cell has 234 sites and one defect, 8.4 Å from its images. Its size is fixed, as are the atoms at its second interface, 13.8 Å away through the RuAl and 10.7 Å on the other side. The perfect crystal's cell has 128 sites, and meshes that are about as dense. A learned potential proposed the defect's forms and the hops between them, some of several atoms at once, from 4.5 Å into the RuAl, where heights are negative, to 1.0 Å beyond the interface. The guest wasn't tried on the sites of the SiO2 or inside that, where it may lie lower. An optimiser of ours then relaxed on r²SCAN's forces the forms that might be lowest, and the forms and saddles of the lowest routes, aiming at 0.03 eV/Å, on 3 k-points and with a Gaussian smearing of 0.25 eV. Those runs had no spin. It passed by those of the host's hops that the potential, corrected by the case's DFT results, put about 0.3 eV or more under their route's top. For some lesser hop it found only a path that stays under the route's top, and no saddle. Hops in which atoms pass from site to site in a ring round the cell, or that take an antisite about half its width from the rest of the defect, were left out. Each relaxed hop was traced from end to end, in steps that move no atom by more than about 1 Å, so a short one may have no points but its ends and its top. No frequencies were calculated. Each energy is a single point on 19 k-points, with a search for lower electronic states, extrapolated from a smearing of 0.15 eV. There the program solves a few k-points and interpolates to the rest, and the search's trials take a coarser mesh. The other methods are such single points on r²SCAN's deciding structures, on 19 k-points, scaled to their own volume of RuAl: PBEsol (510 eV, lengths × 0.9975) and RPBE (510 eV, lengths × 1.0131). Lengths, charges and moments are r²SCAN's. A route is a chain of hops that carries S on without end, at least partly along the named direction, and its migration barrier is its highest point over that defect's lowest form. A guest and its vacancy or extra atom travel together, within about half the cell's width, so routes on which they part are left out. Of the host's atoms only Al was sent from site to site, so forms and routes with antisites weren't sought, though any that turned up count. They could raise or lower the barrier. Each migration barrier counts from the lowest state in its own cell, so where the interface binds the mover it can have a higher one than the crystal and still carry more.", "known_errors": "In random cases without a gap, a second search, twice as hard and on another potential, changed the easiest direction's value by 0.03 eV on average (2% of the mean value), and by over 0.1 eV in 4 of 32, and the other direction's by 0.02 eV on average (1% of the mean value), and by over 0.1 eV in 3 of 32. In tests, mostly of metals' grain boundaries, a new search in a cell of about twice the area changed the easiest direction's value by 0.15 eV on average (8% of the mean value), and by over 0.1 eV in 7 of 12, and the other direction's by 0.13 eV on average (6% of the mean value), and by over 0.1 eV in 3 of 11. One ordered boundary or interface at 0 K isn't a real one, which is more disordered and has many routes. ", "lab_check": "This sort missed its lab check, of activation energies along wires' interfaces. Differences between liners or caps were off by 0.39 eV, or 128% of their measured size. Real liners and caps are often amorphous, and ours are crystals.", "clean_interface": {"method": "r²SCAN", "surface_cells_of_wire_and_partner": [10, 6], "angle_between_their_shortest_lattice_vectors_deg": 0.0, "wire_strain_percent": 0, "partner_principal_strains_percent": [1.1, -1.0], "wire_thickness_A": 13.8, "partner_thickness_A": 10.7, "wire_atoms_in_a_full_layer": 20, "wire_atoms_added_at_the_interface": 12, "wires_outer_layers": [{"atoms": 12, "spacing_from_the_partners_first_layer_A": 1.12}], "pairs_across_the_interface": {"Al-O": {"shortest_A": 1.73, "within_2.24_A": {"pairs_per_nm2": 15.1, "mean_A": 1.89}}, "Al-Si": {"shortest_A": 2.64, "within_2.78_A": {"pairs_per_nm2": 0.8, "mean_A": 2.64}}, "Ru-O": {"shortest_A": 2.17, "within_2.54_A": {"pairs_per_nm2": 1.6, "mean_A": 2.18}}, "Ru-Si": {"shortest_A": 3.04, "within_3.08_A": {"pairs_per_nm2": 0.8, "mean_A": 3.04}}}, "work_of_separation_J_m2": 6.27, "parted_face": "The faces keep the interface's own arrangement or number of atoms, so they aren't both perfect.", "work_of_adhesion_against_a_perfect_face_J_m2": 5.44, "work_of_parting_one_layer_within_the_wire_J_m2": 3.55, "bonds_that_the_partners_bare_face_formed_A": {"O-O": [1.61, 1.61, 1.61, 1.61, 1.61, 1.62]}, "partner": "Every layer of it has distorted, by 0.17 to 1.03 Å.", "doubts": ["Some of these results are doubtful; see the notes after them."], "found_by": "learned potentials' searches over translations and the number of the wire's formula units, with the lowest forms relaxed in r²SCAN. The orientation and termination were chosen, and the interface was kept sharp.", "antisites": "The clean interface already has Ru on sites of the crystal's Al (2.4 to 2.6 Å from the plane). Sites here are named by their atoms in the clean cell. So a guest or vacancy in such an atom's place is really on the other sublattice, and its binding includes that antisite's removal, while the other element in its place restores the crystal's order.", "notes_on_the_results": {"doubts": ["It has an electronic state 0.10 eV a cell below the one in which it was relaxed."]}}, "doubts": ["Some of these results are doubtful; see the notes after them."], "in_the_perfect_crystal": [{"defect": "S in place of Al, with one Al vacancy", "searched": {"PET-MAD": {"starts": 20, "forms": 6, "paths": 9}, "r²SCAN": {"forms": 3, "paths": 2}}, "forms": [{"form": "A", "S": {"neighbours_A": {"Ru": [2.32, 2.35, 2.4, 2.41, 2.44, 2.45]}, "next_atom_beyond_those_A": 2.76, "Voronoi_volume_A3": 13.4, "from_the_nearest_Al_site_A": 0.24, "Bader_charge_e": -0.62, "moment_muB": -0.0}, "antisites": ["Ru on Al, 2.6 Å from the empty site"], "element_of_the_empty_site": "Ru", "emptiest_Al_site_before_it_was_emptied": {"neighbours_A": {"Ru": [2.58, 2.58, 2.58, 2.58, 2.58, 2.58, 2.58, 2.58], "Al": [2.98, 2.98, 2.98, 2.98, 2.98, 2.98]}, "next_atom_beyond_those_A": 4.22, "Voronoi_volume_A3": 13.3}, "nearest_atom_to_that_site_now_A": 0.25, "S_to_that_A": 4.45, "host_atoms_well_off_their_sites": 1, "over_the_lowest_form_eV": {"r²SCAN": 0.0}}, {"form": "B", "S": {"neighbours_A": {"Ru": [2.41, 2.41, 2.41, 2.42, 2.49, 2.5, 2.5, 2.5]}, "next_atom_beyond_those_A": 3.1, "Voronoi_volume_A3": 12.2, "from_the_nearest_Al_site_A": 0.06, "Bader_charge_e": -0.6, "moment_muB": -0.0}, "emptiest_Al_site_before_it_was_emptied": {"neighbours_A": {"Ru": [2.58, 2.58, 2.58, 2.58, 2.58, 2.58, 2.58, 2.58], "Al": [2.98, 2.98, 2.98, 2.98, 2.98, 2.98]}, "next_atom_beyond_those_A": 4.22, "Voronoi_volume_A3": 13.3}, "nearest_atom_to_that_site_now_A": 2.48, "S_to_that_A": 2.92, "over_the_lowest_form_eV": {"r²SCAN": 0.6}}, {"form": "C", "S": {"neighbours_A": {"Ru": [2.44, 2.44, 2.46, 2.46, 2.46, 2.47, 2.51, 2.51], "Al": [3.07, 3.07, 3.09, 3.09, 3.13, 3.13]}, "next_atom_beyond_those_A": 4.16, "Voronoi_volume_A3": 12.2, "from_the_nearest_Al_site_A": 0.04, "Bader_charge_e": -0.6, "moment_muB": -0.0}, "emptiest_Al_site_before_it_was_emptied": {"neighbours_A": {"Ru": [2.58, 2.58, 2.58, 2.58, 2.58, 2.58, 2.58, 2.58], "Al": [2.98, 2.98, 2.98, 2.98, 2.98, 2.98]}, "next_atom_beyond_those_A": 4.22, "Voronoi_volume_A3": 13.3}, "nearest_atom_to_that_site_now_A": 2.47, "S_to_that_A": 4.26, "over_the_lowest_form_eV": {"r²SCAN": 1.19}}], "main_hops": [{"hop": 1, "between_forms": ["B", "B"], "atoms_that_move_A": [["S", 2.86]], "S_at_the_top": {"neighbours_A": {"Ru": [2.13, 2.13, 2.13, 2.13]}, "next_atom_beyond_those_A": 3.38, "Voronoi_volume_A3": 15.2, "Bader_charge_e": -0.32, "moment_muB": 0.0}, "top_over_its_two_ends_eV": {"r²SCAN": [0.97, 0.97]}, "top_over_the_lowest_form_eV": {"r²SCAN": 1.58}}, {"hop": 2, "between_forms": ["B", "C"], "atoms_that_move_A": [["Al", 3.01]], "Al_at_the_top": {"neighbours_A": {"Ru": [2.3, 2.3, 2.34, 2.34]}, "next_atom_beyond_those_A": 3.25, "Voronoi_volume_A3": 16.9, "Bader_charge_e": 1.98, "moment_muB": 0.0}, "top_over_its_two_ends_eV": {"r²SCAN": [2.81, 2.23]}, "top_over_the_lowest_form_eV": {"r²SCAN": 3.42}}], "lowest_route_in_any_direction": {"hops_in_a_repeat": 5, "repeat_A": 2.98, "highest_hop": 2, "migration_barrier_eV": {"r²SCAN": 3.42, "PBEsol": 3.2, "RPBE": 2.97}}}], "structures": {"of": "S in place of Al, with one Al vacancy, at the interface, relaxed in r²SCAN", "cell_A": [[0.0, 8.4365, 0.0], [-14.9137, 0.0, 0.0], [-0.4803, -0.4658, 24.4985]], "interface_at_z_A": 12.25, "symbols": "Ru Ru Ru Ru Ru Ru Ru Ru Ru Ru Si Si Si Si Si Si O O O O O O O O O O O O Al Al Al Al Al Al Al Al Al Al Ru Ru Ru Ru Ru Ru Ru Ru Ru Ru Ru Ru Ru Ru Ru Ru Ru Ru Ru Ru Ru Ru Ru Ru Ru Ru Ru Ru Ru Ru Ru Ru Ru Ru Ru Ru Ru Ru Ru Ru Ru Ru Ru Ru Ru Ru Ru Ru Ru Ru O O O O O O O O O O O O Si Si Si Si Si Si O O O O O O O O O O O O Si Si Si Si Si Si O O O O O O O O O O O O Si Si Si Si Si Si O O O O O O O O O O O O Si Si Si Si Si Si O O O O O O O O O O O O Ru Ru Ru Ru Ru Ru Al Al Al Al Al Al Al Al Al Al Al Al Al Al Al Al Al Al Al Al Al Al Al Al Al Al Al Al Al Al Al Al Al Al Al Al Al Al Al Al Al Al Al Al Al Al Al Al Al Al Al Al Al Al S", "lowest_form_A": [[2.06, -0.82, 23.58], [2.19, -5.2, 23.88], [5.43, -0.89, 23.56], [4.87, -5.05, 23.5], [8.08, -0.75, 23.67], [8.36, -5.07, 23.51], [11.22, -0.86, 23.61], [11.17, -5.09, 23.8], [14.09, -0.95, 23.8], [14.11, -5.05, 23.71], [0.29, -2.57, 21.15], [5.18, -2.75, 21.06], [10.23, -2.83, 21.06], [2.67, -6.99, 21.08], [7.71, -7.05, 21.05], [12.63, -6.87, 21.21], [1.59, -2.43, 22.08], [6.38, -2.33, 22.07], [11.56, -2.48, 21.91], [3.97, -6.7, 22.0], [8.97, -6.5, 21.9], [13.91, -6.81, 22.22], [4.13, -3.53, 22.04], [9.16, -3.43, 22.13], [14.15, -3.05, 22.34], [6.81, -7.83, 22.19], [11.47, -7.27, 22.32], [1.57, -7.72, 22.04], [3.82, -7.45, 23.64], [3.66, -2.78, 23.63], [6.61, -6.88, 23.72], [6.68, -3.21, 23.64], [9.74, -7.26, 23.38], [9.58, -2.79, 23.76], [12.68, -7.21, 23.81], [12.56, -3.02, 23.34], [0.52, -7.18, 23.4], [0.78, -3.08, 23.68], [2.68, -6.62, 1.06], [2.7, -2.52, 1.18], [5.66, -6.71, 1.18], [5.68, -2.48, 1.14], [8.68, -6.72, 1.1], [8.62, -2.48, 1.18], [11.59, -6.67, 1.18], [11.68, -2.53, 1.11], [14.68, -6.73, 1.19], [14.58, -2.43, 1.14], [2.7, -4.6, 3.36], [2.72, -0.39, 3.3], [5.71, -4.61, 3.35], [5.67, -0.38, 3.3], [8.63, -4.59, 3.3], [8.68, -0.39, 3.3], [11.64, -4.61, 3.32], [11.63, -0.38, 3.3], [14.63, -4.61, 3.38], [14.64, -0.38, 3.3], [2.71, -2.51, 5.46], [2.7, -6.75, 5.49], [5.68, -2.51, 5.46], [5.68, -6.71, 5.46], [8.68, -2.48, 5.41], [8.68, -6.72, 5.41], [11.66, -2.49, 5.4], [11.66, -6.7, 5.38], [14.64, -2.49, 5.44], [14.66, -6.71, 5.44], [2.7, -0.46, 7.49], [2.78, -4.65, 7.77], [5.66, -0.39, 7.62], [5.75, -4.62, 7.65], [8.67, -0.37, 7.51], [8.67, -4.61, 7.61], [11.72, -0.37, 7.48], [11.63, -4.58, 7.5], [14.68, -0.38, 7.58], [14.67, -4.6, 7.55], [2.61, -6.59, 10.12], [2.67, -2.5, 9.67], [5.86, -6.78, 9.64], [5.65, -2.31, 9.67], [8.7, -6.69, 9.65], [7.17, -4.45, 9.8], [11.78, -6.66, 9.76], [11.55, -2.41, 9.76], [14.57, -6.69, 9.68], [14.65, -2.42, 9.79], [1.36, -3.76, 12.86], [6.44, -3.61, 13.05], [12.62, -4.45, 12.63], [4.71, -8.62, 12.73], [10.06, -8.54, 12.61], [0.43, -0.41, 12.79], [2.96, -1.81, 12.91], [8.52, -1.92, 12.82], [13.13, -1.81, 13.18], [4.96, -5.91, 13.17], [10.34, -5.8, 13.04], [-0.02, -6.03, 12.97], [3.74, -0.79, 13.93], [9.01, -0.66, 13.76], [14.1, -0.76, 13.85], [5.91, -4.85, 13.91], [11.41, -4.84, 13.71], [0.81, -4.9, 13.86], [-0.08, -4.09, 14.93], [4.97, -4.16, 15.05], [10.68, -3.51, 14.29], [2.73, -8.16, 14.55], [7.9, -8.06, 14.28], [13.23, -7.91, 14.35], [4.64, -1.51, 15.04], [9.82, -1.2, 15.05], [-0.07, -1.4, 15.14], [7.16, -5.58, 14.69], [12.17, -5.56, 14.93], [1.98, -5.68, 14.67], [0.26, -2.8, 15.86], [5.18, -2.8, 15.87], [10.38, -2.62, 15.61], [2.56, -6.91, 15.57], [7.65, -6.92, 15.44], [12.73, -6.93, 15.54], [1.82, -2.76, 16.27], [6.73, -2.57, 16.27], [11.76, -2.39, 16.41], [3.99, -6.63, 16.26], [9.04, -6.73, 16.27], [13.98, -6.54, 16.47], [4.29, -3.0, 17.2], [9.26, -3.26, 16.59], [14.27, -2.96, 17.17], [6.5, -7.43, 16.46], [11.56, -7.57, 16.45], [1.54, -7.32, 16.74], [2.74, -2.94, 17.6], [7.84, -3.05, 17.35], [12.72, -2.88, 17.61], [5.14, -7.14, 17.28], [10.2, -7.25, 17.28], [0.15, -7.08, 17.52], [2.3, -4.3, 18.33], [7.4, -4.44, 18.06], [12.27, -4.34, 18.1], [4.71, -8.53, 18.0], [9.8, -8.63, 18.0], [14.53, -8.46, 18.16], [2.61, -1.67, 18.59], [7.94, -1.92, 18.5], [12.68, -1.81, 18.83], [5.32, -5.97, 18.39], [10.47, -6.16, 18.46], [0.31, -5.99, 18.7], [3.75, -0.68, 19.18], [8.88, -0.81, 19.18], [13.67, -0.66, 19.37], [6.33, -4.97, 19.16], [11.32, -5.01, 19.2], [1.26, -4.89, 19.41], [0.35, -3.71, 20.02], [5.58, -3.73, 19.84], [10.35, -3.89, 19.84], [2.96, -7.85, 19.77], [8.0, -8.07, 19.83], [12.75, -8.0, 20.08], [4.58, -1.42, 20.35], [9.75, -1.45, 20.37], [-0.22, -1.21, 20.48], [7.02, -5.77, 20.37], [12.25, -5.52, 20.44], [2.06, -5.57, 20.62], [8.72, -2.46, 9.57], [3.98, -0.15, 9.57], [1.36, -0.3, 9.6], [2.88, -4.56, 11.49], [7.35, -0.47, 9.65], [4.51, -4.49, 9.92], [4.28, -4.57, 1.32], [4.18, -0.39, 1.16], [7.16, -4.6, 1.16], [7.14, -0.37, 1.25], [10.08, -4.57, 1.25], [10.17, -0.38, 1.19], [13.18, -4.62, 1.3], [13.06, -0.33, 1.27], [1.11, -4.54, 1.33], [1.27, -0.38, 1.26], [4.21, -2.5, 3.32], [4.17, -6.7, 3.32], [7.14, -2.47, 3.31], [7.19, -6.72, 3.29], [10.18, -2.5, 3.27], [10.12, -6.7, 3.3], [13.14, -2.49, 3.31], [13.15, -6.71, 3.29], [1.2, -2.49, 3.31], [1.24, -6.71, 3.33], [4.23, -0.4, 5.37], [4.18, -4.62, 5.47], [7.17, -0.38, 5.38], [7.21, -4.61, 5.45], [10.2, -0.38, 5.39], [10.15, -4.59, 5.4], [13.16, -0.38, 5.37], [13.14, -4.6, 5.45], [1.18, -0.4, 5.38], [1.25, -4.61, 5.48], [4.19, -6.7, 7.56], [4.19, -2.55, 7.52], [7.22, -6.73, 7.46], [7.19, -2.5, 7.47], [10.23, -6.69, 7.49], [10.2, -2.48, 7.46], [13.14, -6.69, 7.48], [13.15, -2.48, 7.56], [1.23, -6.69, 7.59], [1.19, -2.54, 7.54], [4.59, -6.99, 11.85], [4.19, -1.65, 11.52], [9.99, -1.77, 11.59], [10.24, -4.62, 9.66], [10.26, -0.25, 9.43], [13.11, -4.46, 9.46], [13.15, -0.4, 9.67], [1.04, -4.55, 9.73], [13.4, -5.87, 11.71], [10.32, -6.93, 11.71], [0.81, -7.31, 11.82], [12.96, -2.76, 11.73], [7.21, -2.76, 11.76], [1.3, -2.17, 11.89], [7.29, -6.14, 11.3]], "top_of_the_easiest_route_A": [[2.06, -0.82, 23.58], [2.19, -5.2, 23.88], [5.43, -0.89, 23.56], [4.87, -5.05, 23.5], [8.08, -0.75, 23.67], [8.36, -5.07, 23.51], [11.22, -0.86, 23.61], [11.17, -5.09, 23.8], [14.09, -0.95, 23.8], [14.11, -5.05, 23.71], [0.29, -2.57, 21.15], [5.18, -2.75, 21.06], [10.23, -2.83, 21.06], [2.67, -6.99, 21.08], [7.71, -7.05, 21.05], [12.63, -6.87, 21.21], [1.59, -2.43, 22.08], [6.38, -2.33, 22.07], [11.56, -2.48, 21.91], [3.97, -6.7, 22.0], [8.97, -6.5, 21.9], [13.91, -6.81, 22.22], [4.13, -3.53, 22.04], [9.16, -3.43, 22.13], [14.15, -3.05, 22.34], [6.81, -7.83, 22.19], [11.47, -7.27, 22.32], [1.57, -7.72, 22.04], [3.82, -7.45, 23.64], [3.66, -2.78, 23.63], [6.61, -6.88, 23.72], [6.68, -3.21, 23.64], [9.74, -7.26, 23.38], [9.58, -2.79, 23.76], [12.68, -7.21, 23.81], [12.56, -3.02, 23.34], [0.52, -7.18, 23.4], [0.78, -3.08, 23.68], [2.67, -6.63, 1.06], [2.7, -2.52, 1.18], [5.65, -6.72, 1.18], [5.67, -2.48, 1.14], [8.67, -6.73, 1.1], [8.61, -2.48, 1.18], [11.58, -6.69, 1.18], [11.68, -2.53, 1.1], [14.68, -6.74, 1.19], [14.58, -2.43, 1.14], [2.69, -4.61, 3.34], [2.72, -0.4, 3.32], [5.7, -4.63, 3.34], [5.66, -0.38, 3.31], [8.63, -4.6, 3.28], [8.67, -0.41, 3.32], [11.63, -4.62, 3.3], [11.62, -0.39, 3.31], [14.63, -4.62, 3.37], [14.63, -0.4, 3.31], [2.71, -2.49, 5.47], [2.69, -6.77, 5.48], [5.68, -2.54, 5.48], [5.67, -6.71, 5.46], [8.66, -2.5, 5.37], [8.66, -6.73, 5.42], [11.66, -2.51, 5.37], [11.63, -6.74, 5.38], [14.63, -2.52, 5.42], [14.64, -6.73, 5.42], [2.66, -0.42, 7.53], [2.76, -4.65, 7.73], [5.62, -0.42, 7.68], [5.69, -4.64, 7.52], [8.68, -0.39, 7.51], [8.67, -4.64, 7.52], [11.73, -0.4, 7.56], [11.6, -4.64, 7.46], [14.63, -0.4, 7.65], [14.63, -4.64, 7.5], [2.67, -6.66, 9.86], [2.56, -2.59, 9.7], [5.7, -6.75, 9.65], [5.84, -2.37, 9.71], [8.66, -6.65, 9.7], [7.1, -4.48, 9.53], [11.83, -6.74, 9.74], [11.57, -2.52, 9.55], [14.44, -6.78, 9.69], [14.62, -2.43, 9.71], [1.38, -3.74, 12.83], [7.51, -4.22, 12.68], [12.71, -4.37, 12.58], [4.5, -8.04, 13.04], [9.72, -7.94, 13.04], [0.54, -0.38, 12.78], [2.98, -1.76, 12.96], [7.94, -1.53, 12.97], [13.44, -1.95, 13.17], [5.89, -5.96, 12.9], [10.34, -5.4, 12.73], [0.05, -6.02, 12.99], [3.67, -0.64, 13.95], [8.78, -0.48, 13.86], [14.22, -0.76, 13.84], [6.51, -4.79, 13.85], [11.44, -4.72, 13.63], [0.88, -4.87, 13.88], [-0.07, -4.06, 14.91], [5.39, -3.76, 14.39], [10.8, -3.44, 14.35], [2.56, -8.22, 14.73], [7.67, -8.01, 14.63], [13.25, -7.96, 14.28], [4.65, -1.36, 15.02], [9.67, -1.21, 15.02], [-0.0, -1.33, 15.18], [7.34, -5.4, 15.08], [12.13, -5.67, 14.75], [2.03, -5.64, 14.74], [0.24, -2.77, 15.85], [5.26, -2.72, 15.64], [10.33, -2.55, 15.61], [2.55, -6.9, 15.65], [7.71, -6.85, 15.74], [12.74, -6.96, 15.46], [1.8, -2.77, 16.26], [6.72, -2.52, 16.28], [11.67, -2.27, 16.48], [4.05, -6.63, 16.22], [9.16, -6.69, 16.42], [14.03, -6.55, 16.35], [4.28, -3.31, 16.79], [9.24, -3.29, 16.58], [14.21, -2.93, 17.13], [6.59, -7.22, 16.83], [11.65, -7.58, 16.47], [1.58, -7.2, 16.9], [2.82, -3.06, 17.46], [7.83, -3.06, 17.34], [12.68, -2.83, 17.61], [5.1, -7.06, 17.39], [10.32, -7.29, 17.36], [0.11, -7.02, 17.52], [2.32, -4.38, 18.26], [7.34, -4.44, 18.04], [12.26, -4.3, 18.08], [4.72, -8.48, 18.05], [9.87, -8.68, 18.04], [14.5, -8.41, 18.16], [2.84, -1.82, 18.49], [7.95, -1.93, 18.5], [12.69, -1.81, 18.86], [5.14, -5.89, 18.51], [10.6, -6.24, 18.57], [0.2, -5.91, 18.69], [3.78, -0.7, 19.2], [8.89, -0.82, 19.19], [13.68, -0.65, 19.38], [6.29, -4.96, 19.17], [11.37, -5.0, 19.23], [1.26, -4.89, 19.36], [0.41, -3.67, 19.99], [5.58, -3.68, 19.82], [10.37, -3.91, 19.85], [2.9, -7.94, 19.81], [8.02, -8.06, 19.83], [12.74, -8.0, 20.09], [4.6, -1.39, 20.4], [9.74, -1.46, 20.39], [-0.2, -1.2, 20.48], [7.0, -5.78, 20.36], [12.32, -5.48, 20.47], [2.06, -5.59, 20.56], [8.82, -2.54, 9.56], [3.92, -0.38, 9.76], [1.31, -0.39, 9.64], [2.69, -4.8, 11.44], [5.66, -0.57, 11.44], [4.54, -4.52, 9.79], [4.28, -4.57, 1.31], [4.18, -0.39, 1.16], [7.14, -4.6, 1.16], [7.14, -0.38, 1.26], [10.08, -4.58, 1.24], [10.16, -0.39, 1.2], [13.18, -4.63, 1.29], [13.06, -0.34, 1.27], [1.1, -4.55, 1.32], [1.27, -0.38, 1.26], [4.2, -2.51, 3.32], [4.16, -6.71, 3.31], [7.12, -2.49, 3.3], [7.18, -6.74, 3.29], [10.17, -2.51, 3.25], [10.1, -6.71, 3.29], [13.13, -2.5, 3.3], [13.14, -6.73, 3.29], [1.2, -2.5, 3.32], [1.24, -6.73, 3.32], [4.24, -0.4, 5.42], [4.14, -4.63, 5.42], [7.14, -0.4, 5.42], [7.21, -4.62, 5.4], [10.18, -0.4, 5.45], [10.14, -4.62, 5.35], [13.14, -0.4, 5.4], [13.12, -4.63, 5.41], [1.16, -0.41, 5.42], [1.25, -4.62, 5.46], [4.17, -6.75, 7.56], [4.18, -2.53, 7.6], [7.19, -6.77, 7.51], [7.24, -2.47, 7.48], [10.19, -6.75, 7.53], [10.19, -2.5, 7.39], [13.11, -6.72, 7.43], [13.08, -4.52, 9.41], [1.19, -6.71, 7.58], [1.17, -2.55, 7.5], [4.44, -6.63, 11.92], [4.07, -2.49, 11.63], [7.19, -5.88, 11.55], [10.24, -4.71, 9.61], [10.16, -0.24, 9.53], [13.13, -2.53, 7.49], [0.92, -4.64, 9.64], [7.4, -0.34, 9.65], [13.56, -5.78, 11.77], [10.03, -6.81, 11.77], [0.9, -7.3, 11.76], [13.06, -2.73, 11.68], [7.55, -2.67, 11.73], [1.32, -2.08, 11.95], [11.25, -1.14, 11.33]]}, "notes_on_the_results": {"doubts": ["For S in place of Al, with one Al vacancy, at the interface: its lowest form has an atom on another element's site, and might come apart. Such forms weren't sought systematically, so other cells may have one that was missed. In r²SCAN, at the relaxations' settings, it lies 0.89 eV under the lowest relaxed form with none, from which its barriers would be that much lower. The relaxed hops of its routes don't pass that form, so its barriers assume equilibrium between the forms, and leaving it may take more.", "For S in place of Al, with one Al vacancy, at the interface: in r²SCAN, the cell without the defect is magnetic, which may be an artefact.", "For S in place of Al, with one Al vacancy, at the interface: the final single point at its lowest form is magnetic, which lowers it by 0.19 eV in r²SCAN, and it wasn't relaxed in that state.", "For S in place of Al, with one Al vacancy, at the interface: the final single point at its highest point along [001] is magnetic, which lowers it by 0.13 eV in r²SCAN, and it wasn't relaxed in that state.", "For S in place of Al, with one Al vacancy, at the interface: the final single point at its highest point along [1-10] is magnetic, which lowers it by 0.16 eV in r²SCAN, and it wasn't relaxed in that state.", "For S in place of Al, with one Al vacancy, in the perfect crystal: its lowest form has an atom on another element's site, and might come apart. Such forms weren't sought systematically, so other cells may have one that was missed. In r²SCAN, at the relaxations' settings, it lies 0.54 eV under the lowest relaxed form with none, from which its barriers would be that much lower. Its routes don't pass that form, so its barriers assume equilibrium between the forms, and leaving it may take more.", "For S in place of Al, with one Al vacancy, in the perfect crystal: the final single point at its lowest form is magnetic, which lowers it by 0.06 eV in r²SCAN, and it wasn't relaxed in that state.", "At the interface a lone Al vacancy's lowest form has antisites in r²SCAN. Those weren't sought systematically beside the guest, so the pair may be only metastable, and its values don't compare with that vacancy's.", "In the perfect crystal a lone Al vacancy's lowest form has antisites in r²SCAN. Those weren't sought systematically beside the guest, so the pair may be only metastable, and its values don't compare with that vacancy's."]}, "run_times": ["search for forms and paths on the learned potential PET-MAD (233 atoms): 11,994 s on 16 vCPUs (Intel Xeon).", "force constants on the learned potential PET-MAD, from which DFT's optimiser starts, 15 runs (233 atoms): 76 to 1,308 s each on 8 vCPUs (AMD EPYC, AMD EPYC 9755, Intel Xeon).", "r²SCAN relaxations of forms, paths and saddles in the DFT code, 16 runs (233 atoms): 26 to 516 s each on one H100.", "search for forms and paths on the learned potential PET-MAD, 12 runs (127 to 233 atoms): 3 to 6,624 s each on 8 vCPUs (AMD EPYC, AMD EPYC 9755, Intel Xeon).", "r²SCAN single point, with a search for lower electronic states, in the DFT code, 15 runs (127 to 234 atoms): 43 to 261 s each on one H100.", "PBEsol stresses of the perfect crystal, for its lattice, in the DFT code (2 atoms): 5 s on 16 vCPUs (AMD EPYC).", "PBEsol single point, with a search for lower electronic states, in the DFT code, 7 runs (127 to 234 atoms): 25 to 43 s each on one H100.", "RPBE stresses of the perfect crystal, for its lattice, in the DFT code (2 atoms): 5 s on 16 vCPUs (AMD EPYC).", "RPBE single point, with a search for lower electronic states, in the DFT code, 7 runs (127 to 234 atoms): 29 to 76 s each on one H100.", "r²SCAN relaxations of forms, paths and saddles in the DFT code, 5 runs (127 atoms): 273 to 604 s each on 8 vCPUs (AMD EPYC 9755).", "r²SCAN single point, with a search for lower electronic states, in the DFT code (128 atoms): 397 s on 16 vCPUs (AMD EPYC).", "PBEsol single point, with a search for lower electronic states, in the DFT code (128 atoms): 121 s on 16 vCPUs (AMD EPYC).", "RPBE single point, with a search for lower electronic states, in the DFT code (128 atoms): 146 s on 16 vCPUs (AMD EPYC)."]}